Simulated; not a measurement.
{"formula": "PbO", "space_group": "Pbcm", "property": "point defect", "of": {"defect": "interstitial O"}, "method": {"name": "DD-RSH-CAM supercell at one k-point, with the atoms held where r²SCAN+rVV10 left them after a search in PBEsol, and corrected for its size", "program": "VASP 6.6.1, with our DFT code for the band gap and the permittivities, and pydefect 0.10.1 for the correction", "known_error": "This sort of defect wasn't checked systematically, but donors' levels deeper than 0.1 eV were 0.4 eV from measured ones on average, and anion vacancies' 0.2 eV."}, "notes": ["Charges from +2 to −2 were calculated, in a supercell of 64 atoms whose images lie 11.1 Å apart. There, at one mean-value k-point, away from Γ, VASP relaxed 17 defect structures with PBEsol, and then, with r²SCAN+rVV10, the best at each charge that the defect held. A relaxation stops, often at its first step in the second functional, once it is predicted to gain under 4 meV more in the first or 8 meV in the second, and that gain is counted. One that runs out of steps may have up to 50 meV left. The size correction (after Kumagai and Oba) uses a static permittivity of 9 to over 200 by axis.", "VASP then ran DD-RSH-CAM on six of the defect's structures and on the perfect cell, with the atoms held. Those are the states that were stable in r²SCAN or might become so, and the hybrid hasn't tested any other charge. The valence-band top is the perfect cell's highest level, moved by r²SCAN's step from its k-point to the true top, and the gap of 3.4 eV is DD-RSH-CAM's by our DFT code. These values leave out spin–orbit coupling, which narrows the ground state's gap by 0.12 eV. DD-RSH-CAM's share of exact exchange falls from 100% at short range to 16% at long range, which is the inverse of the crystal's electronic permittivity, and is half way between at 0.4 Å.", "Only the nearest neighbours are listed, so longer bonds may be left out.", "In our tests on nine oxides of Zn, Cd or main-group metals, DD-RSH-CAM's gap was always wider than the measured one, by 0.7 eV on average. So this gap may be too wide, and levels may lie nearer one edge or both than is given.", "The remaining notes are on the crystal's structure and ground state.", "The gap in r²SCAN+rVV10 is typically 20 to 30% too narrow, by our tests.", "With spin–orbit coupling a gap in r²SCAN+rVV10 is usually too narrow, so it needn't be nearer the real one than the gap without."], "caution": "Some of these results are doubtful; see the notes after them.", "structure": {"cell": {"a": 5.93, "b": 5.509, "c": 4.706}, "sites": [["Pb", "4d", 0.2298, 0.0109, 0.25], ["O", "4d", 0.1329, 0.407, 0.25]], "relaxed_in": "r²SCAN+rVV10", "starting_structure": "a measured one from the Crystallography Open Database"}, "values": {"host_band_gap_eV": 3.38, "stable_charges": [2, 0, -2], "transition_levels": [{"charges": "+2/0", "above_valence_band_eV": 1.04, "below_conduction_band_eV": 2.34}, {"charges": "0/-2", "above_valence_band_eV": 2.27, "below_conduction_band_eV": 1.11}]}, "ground_state": {"method": "r²SCAN+rVV10", "program": "our DFT code", "energy_above_hull_meV_per_atom": 0, "magnetic_order": "none"}, "notes_on_the_results": {"notes": ["As the Fermi level rises through the gap, the defect's charge goes from +2 to 0, then −2. (+2/0) lies 1.04 eV above the valence-band top and 2.34 eV below the conduction-band bottom. It takes more than one electron at once (negative U), and there the charge +1 lies 0.28 eV higher. (0/−2) lies 2.27 eV above the valence-band top and 1.11 eV below the conduction-band bottom. It takes more than one electron at once (negative U), and there the charge −1 lies 0.18 eV higher.", "Counting from the valence-band top, the study from r²SCAN+rVV10's energies, in HSE06's gap of 3.0 eV, has (+2/0) at 0.65 eV; (0/−2) at 1.76 eV. That puts (+2/0) 2.31 eV and (0/−2) 1.19 eV below HSE06's conduction-band bottom.", "At a charge of −2, it has 4 Pb at 2.34 Å and 2 O at 2.80 Å. At a charge of 0, it has 1 Pb at 2.02 Å. At a charge of +2, it has 2 Pb at 2.18 Å.", "At a charge of +2, DD-RSH-CAM leaves a force of 0.9 eV/Å, net of any in the perfect cell, on an atom, so that state might gain up to some tenths of an eV by relaxing."]}, "run_times": {"this_property": ["Our DFT code, r²SCAN DFPT permittivity and Born charges with their ground state (8 atoms, 96 k-points, further k-points of its own for the field's response): 9 s on 16 vCPUs (AMD EPYC).", "Our DFT code, RPA@r²SCAN dielectric matrix at one q-point with its ground state (8 atoms, 4 k-points, 641 empty bands, 150 eV screening cutoff): 7 s on 16 vCPUs (AMD EPYC).", "Our DFT code, DD-RSH-CAM single point (8 atoms, 64 k-points): 26 s on 16 vCPUs (AMD EPYC).", "Our DFT code, DD-RSH-CAM's screened stand-in single point with band energies (8 atoms, 64 k-points, bands at 5 k-points): 58 s on 16 vCPUs (AMD EPYC).", "Our DFT code, r²SCAN single point, 2 runs (8 atoms): 4 s (240 k-points) and 5 s (72 k-points) on 4 vCPUs (AMD EPYC 9R45).", "Our DFT code, r²SCAN single point with band energies, 5 runs (8 atoms): from 4 s (72 k-points, bands at 15 k-points) to 12 s (72 k-points, bands at 49 k-points) on 4 vCPUs, summing to 36 s.", "Our DFT code, HSE06 single point with band energies (8 atoms, 64 k-points, bands at 5 k-points): 53 s on 16 vCPUs (AMD EPYC).", "Our DFT code, r²SCAN DFPT Γ-point phonons, permittivity and Born charges with their ground state (8 atoms, 96 k-points, further k-points of its own for the field's response): 20 s on 16 vCPUs (AMD EPYC).", "Our DFT code, r²SCAN DFPT Γ-point phonons with their ground state (8 atoms, 384 k-points): 33 s on 16 vCPUs (AMD EPYC).", "pydefect, finite-size charge corrections, 28 runs: 2 to 10 s each on 4 vCPUs (AMD EPYC), summing to 1.8 min.", "Its runs, timed or not, include those on the perfect crystal, and the semilocal search for the defect's structures."]}}